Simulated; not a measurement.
{"material": "amorphous HfSiO₄", "defect": "S in place of O", "method": "These results are calculated by density functional theory, in the hybrid HSE06 unless a key names another functional. The film is modelled by 6 periodic cells, with no surface, which were chosen from 8 for a low energy, a wide gap and few dangling bonds. First the learned potential PET-MAD-S 1.6 quenched them from the melt at about 70 K/ps, with springs to keep hot anions from pairing. r²SCAN then aged each by keeping whichever of over 100 local disturbances lowered it, and r²SCAN+rVV10 relaxed it to zero stress. Plain r²SCAN then relaxed its atoms once more. Each site is a random O atom of a cell. The film only relaxes about the defect, and isn't melted or annealed with it, so an impurity that was there during growth may be bonded otherwise. Our plane-wave PAW DFT code relaxed each charge at fixed volume and spin, first in r²SCAN (500 eV) from distorted starts and from the neighbouring charges' structures, and then in HSE06 (450 eV) from the best of those, at Γ. Spin–orbit coupling and zero-point motion are left out. Charged cells have Kumagai and Oba's correction, and vertical levels that of Gake et al., both in our own code, with the film's dielectric constants from perturbation theory in r²SCAN, at Γ in one to three of its cells.", "known_error": "In our tests, mostly on vacancies, H and main-group guests in oxides and nitrides, a site's thermodynamic level in HSE06 moved by 0.05 eV in VASP at the same structures (root mean square), by 0.2 in a cell four times as large, and by 0.2 with 60% more starts, which moved a mean of six sites by 0.1. Most hardly moved, and a few by 1 eV or more. Those starts moved HSE06's vertical levels by 0.4 eV, and formation energies in both HSE06 and r²SCAN by 0.2, apart from two sites in Si₃N₄. Where we compared them, HSE06's gaps of such cells lay from about 1.5 eV under measured ones (SiO₂ and AlN) to about 1 over (Nb₂O₅), so whether a level near an edge is in a real film's gap isn't settled.", "check_against_measurements": "In HSE06, eleven vertical levels in amorphous oxides were 0.9 eV from measured absorption, photoemission and detrapping energies (root mean square), which misses our bar of 0.6, though an absorption also has the attraction that these leave out. The error in a change was 1.2 eV, against 2.1 for predicting none. HSE06's thermodynamic levels in two silicate glasses failed against redox potentials in melts: under 80% of pairs were in order, and changes were worse than predicting none. A melt compensates each charge and these cells don't, and the errors follow the defect's charge, by about 1 eV for each unit.", "definitions": "A level is the Fermi level at which two relaxed charges are equal in energy, whatever barrier lies between them. A vertical level keeps the atoms of its first charge, and has no attraction between electron and hole. Each method's edges are its own highest filled and lowest empty levels of the same cell with nothing added. They can be tail states, and they and the film's own traps can lie on the miscoordinated atoms that a fast quench leaves. U is the level at which a charge gains an electron less that at which it loses one. It is given only at sites where every carrier is on or beside the defect, so its mean needn't be the difference of the mean levels. A carrier counts as spread if under about half of it lies in a sphere of 15 atoms' volume. So small a cell can't hold a shallow, hydrogen-like state. A state with no unpaired electron is spin-restricted. Each method has its own state of each charge, which is the lowest that it found, except that one with a spread carrier has to be 0.7 eV lower to count, and one with a carrier trapped elsewhere 0.5 eV. Charges that weren't tried can be lower, as the film itself can trap further carriers. A bond is any contact within 0.45 Å of the covalent radii's sum that no third atom bridges at over 80°. Formation energies have the Fermi level at the method's own valence edge, and exchange atoms with orthorhombic S₈ and O₂ molecules. They leave out what the glass itself gained, where undoing the defect shows a gain.", "charges_tried": ["+2", "+1", "0", "−1"], "sites": 6, "levels": [{"charges": "+2/+1", "above_valence_edge_in_hse06_ev": {"mean": 2.5, "standard_deviation": 0.52, "sites": 6}, "below_conduction_edge_in_hse06_ev": {"mean": 3.44, "standard_deviation": 0.53, "sites": 6}, "above_valence_edge_by_site_in_hse06_ev": [2.09, 3.22, 1.85, 2.29, 2.91, 2.65], "above_valence_edge_in_r2scan_ev": {"mean": 1.47, "standard_deviation": 0.53, "sites": 6}}, {"charges": "+1/0", "above_valence_edge_in_hse06_ev": {"mean": 1.31, "standard_deviation": 0.29, "sites": 6}, "below_conduction_edge_in_hse06_ev": {"mean": 4.63, "standard_deviation": 0.32, "sites": 6}, "above_valence_edge_by_site_in_hse06_ev": [1.55, 1.6, 0.81, 1.35, 1.36, 1.19], "above_valence_edge_in_r2scan_ev": {"mean": 0.58, "standard_deviation": 0.27, "sites": 6}}, {"charges": "0/−1", "above_valence_edge_in_hse06_ev": {"mean": 5.46, "standard_deviation": 0.25, "sites": 6}, "below_conduction_edge_in_hse06_ev": {"mean": 0.48, "standard_deviation": 0.24, "sites": 6}, "above_valence_edge_by_site_in_hse06_ev": [5.15, 5.53, 5.38, 5.45, 5.89, 5.36], "above_valence_edge_where_all_carriers_are_on_or_beside_the_defect_in_hse06_ev": {"mean": 5.56, "standard_deviation": 0.23, "sites": 4}, "above_valence_edge_in_r2scan_ev": {"mean": 4.66, "standard_deviation": 0.27, "sites": 6}, "notes_on_hse06": ["At 3 of the 6 sites the spin changes on the atoms beside the S, and hardly on the S itself.", "At 2 of the 6 sites a carrier lies mainly on the film's atoms beyond the defect's first neighbours at charge −1, in a trap that the film has anyway or that the defect made."]}, {"charges": "+2/0", "above_valence_edge_in_hse06_ev": {"mean": 1.91, "standard_deviation": 0.36, "sites": 6}, "below_conduction_edge_in_hse06_ev": {"mean": 4.03, "standard_deviation": 0.38, "sites": 6}, "above_valence_edge_by_site_in_hse06_ev": [1.82, 2.41, 1.33, 1.82, 2.13, 1.92], "above_valence_edge_in_r2scan_ev": {"mean": 1.03, "standard_deviation": 0.35, "sites": 6}}], "vertical_levels": [{"from_charge": "+2", "to_charge": "+1", "above_valence_edge_in_hse06_ev": {"mean": 5.35, "standard_deviation": 0.06, "sites": 3}, "below_conduction_edge_in_hse06_ev": {"mean": 0.54, "standard_deviation": 0.07, "sites": 3}, "above_valence_edge_by_site_in_hse06_ev": [5.29, null, null, 5.37, null, 5.4], "notes_on_hse06": ["At 3 of the 6 sites there is no value, as a carrier lay away from the defect, the orbital nearest the gap wasn't the defect's, the changed state wasn't found on it, or a calculation failed. The mean leaves such sites out."]}, {"from_charge": "+1", "to_charge": "+2", "above_valence_edge_in_hse06_ev": {"mean": -0.51, "standard_deviation": 0.09, "sites": 2}, "below_conduction_edge_in_hse06_ev": {"mean": 6.39, "standard_deviation": 0.14, "sites": 2}, "above_valence_edge_by_site_in_hse06_ev": [null, null, null, null, -0.57, -0.44], "notes_on_hse06": ["At 4 of the 6 sites there is no value, as a carrier lay away from the defect, the orbital nearest the gap wasn't the defect's, the changed state wasn't found on it, or a calculation failed. The mean leaves such sites out.", "At 2 of the 6 sites it lies within the valence band."]}, {"from_charge": "+1", "to_charge": "0", "above_valence_edge_in_hse06_ev": {"mean": 2.99, "standard_deviation": 0.44, "sites": 6}, "below_conduction_edge_in_hse06_ev": {"mean": 2.95, "standard_deviation": 0.48, "sites": 6}, "above_valence_edge_by_site_in_hse06_ev": [2.95, 3.27, 2.3, 2.68, 3.48, 3.25]}, {"from_charge": "0", "to_charge": "+1", "above_valence_edge_in_hse06_ev": {"mean": 0.06, "standard_deviation": 0.29, "sites": 5}, "below_conduction_edge_in_hse06_ev": {"mean": 5.9, "standard_deviation": 0.32, "sites": 5}, "above_valence_edge_by_site_in_hse06_ev": [0.34, 0.17, -0.18, 0.26, -0.32, null], "notes_on_hse06": ["At 2 of the 6 sites it lies within the valence band.", "At 1 of the 6 sites there is no value, as a carrier lay away from the defect, the orbital nearest the gap wasn't the defect's, the changed state wasn't found on it, or a calculation failed. The mean leaves such sites out."]}, {"from_charge": "−1", "to_charge": "0", "above_valence_edge_in_hse06_ev": {"mean": 4.04, "standard_deviation": 0.55, "sites": 4}, "below_conduction_edge_in_hse06_ev": {"mean": 1.94, "standard_deviation": 0.54, "sites": 4}, "above_valence_edge_by_site_in_hse06_ev": [null, 4.01, 4.3, 3.29, 4.55, null], "notes_on_hse06": ["At 2 of the 6 sites there is no value, as a carrier lay away from the defect, the orbital nearest the gap wasn't the defect's, the changed state wasn't found on it, or a calculation failed. The mean leaves such sites out."]}], "u_by_charge_in_hse06_ev": {"+1": {"mean": -1.19, "standard_deviation": 0.43, "sites": 6}, "0": {"mean": 4.28, "standard_deviation": 0.32, "sites": 4}}, "states_in_hse06": [{"charge": "+2", "sites_by_where_its_carriers_lie": {"on or beside the defect": 6}, "sites_where_it_is_the_lowest_of_the_charges_tried_somewhere_in_the_gap": 6, "sites_by_unpaired_electrons": {"0": 6}, "sites_with_a_new_bond_between_anions": {"O–S": 6}, "bonds_of_the_added_S": {"O": {"mean_number": 1.0, "mean_length_angstrom": 1.7}, "Si": {"mean_number": 0.8, "mean_length_angstrom": 2.19}, "Hf": {"mean_number": 0.7, "mean_length_angstrom": 2.61}}, "formation_energy_in_r2scan_ev": {"mean": 1.71, "standard_deviation": 1.0, "sites": 6}}, {"charge": "+1", "sites_by_where_its_carriers_lie": {"on or beside the defect": 6}, "sites_where_it_is_the_lowest_of_the_charges_tried_somewhere_in_the_gap": 0, "sites_by_unpaired_electrons": {"1": 6}, "sites_by_element_with_most_spin": {"S": 6}, "spin_on_the_added_S_where_the_state_has_unpaired_electrons": {"mean": 0.72, "standard_deviation": 0.13, "sites": 6}, "bonds_of_the_added_S": {"Hf": {"mean_number": 1.2, "mean_length_angstrom": 2.66}, "Si": {"mean_number": 1.0, "mean_length_angstrom": 2.17}}, "formation_energy_in_r2scan_ev": {"mean": 3.18, "standard_deviation": 0.61, "sites": 6}}, {"charge": "0", "sites_where_it_is_the_lowest_of_the_charges_tried_somewhere_in_the_gap": 6, "sites_by_unpaired_electrons": {"0": 6}, "bonds_of_the_added_S": {"Hf": {"mean_number": 1.7, "mean_length_angstrom": 2.57}, "Si": {"mean_number": 1.0, "mean_length_angstrom": 2.1}}, "formation_energy_in_r2scan_ev": {"mean": 3.76, "standard_deviation": 0.57, "sites": 6}}, {"charge": "−1", "sites_by_where_its_carriers_lie": {"on or beside the defect": 4, "some trapped elsewhere in the film": 2}, "sites_where_it_is_the_lowest_of_the_charges_tried_somewhere_in_the_gap": 6, "sites_by_unpaired_electrons": {"1": 6}, "sites_by_element_with_most_spin": {"Hf": 5, "Si": 1}, "the_guests_spin_and_bonds_are_of": "the 4 of these sites with no carrier elsewhere", "spin_on_the_added_S_where_the_state_has_unpaired_electrons": {"mean": 0.09, "standard_deviation": 0.06, "sites": 4}, "bonds_of_the_added_S": {"Hf": {"mean_number": 2.5, "mean_length_angstrom": 2.62}, "Si": {"mean_number": 0.5, "mean_length_angstrom": 2.11}}, "formation_energy_in_r2scan_ev": {"mean": 8.43, "standard_deviation": 0.45, "sites": 6}}], "film": {"cells": 6, "atoms_in_a_cell": {"Hf": 18, "O": 72, "Si": 18}, "atoms_of_all_its_cells_by_number_of_bonds_in_r2scan": {"Hf": {"5": 20, "6": 59, "7": 25, "8": 4}, "O": {"2": 219, "3": 196, "4": 17}, "Si": {"4": 107, "5": 1}}, "density_in_r2scan_rvv10_g_per_cm3": 5.42, "static_dielectric_constant_in_r2scan": 9.19, "electronic_dielectric_constant_in_r2scan": 3.09, "gap_in_hse06_ev": 5.94, "gap_in_r2scan_ev": 4.77, "cells_found_to_trap_one_hole_stably_with_nothing_added_in_hse06": "6 of 6", "level_of_that_hole_above_valence_edge_in_hse06_ev": {"mean": 0.82, "standard_deviation": 0.19, "sites": 6}, "cells_found_to_trap_one_electron_stably_with_nothing_added_in_hse06": "6 of 6", "level_of_that_electron_above_valence_edge_in_hse06_ev": {"mean": 5.36, "standard_deviation": 0.13, "sites": 6}}, "run_times": ["a batch of r²SCAN relaxations in our DFT code, 134 runs (108 atoms): 13 to 1,032 s each on 16 vCPUs (AMD EPYC, Intel Xeon).", "a batch of HSE06 relaxations in our DFT code, 39 runs (2 to 108 atoms): 22 to 1,244 s each on 16 vCPUs (AMD EPYC).", "a batch of HSE06 single points in our DFT code, 6 runs (108 atoms): 216 to 3,301 s each on 16 vCPUs (AMD EPYC)."]}